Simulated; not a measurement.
{"material": "amorphous SiO₂/largely crystalline HfO₂ with an oxide layer of 75% P and 25% Pr", "family": "dipole layers between amorphous silica and largely crystalline hafnia", "design": {"dopant": "P", "codopant": "Pr", "share": 25}, "added_cations_1e14_per_cm2": {"P": 5.44, "Pr": 1.81}, "method": "Learned potentials made this structure. NEP89 quenched the two films, and PET-MAD relaxed them, and then, with every mass set to 25 u, melted the middle of the stack at 5000 K, held it at 3200 K for 4.5 ps, cooled it to 1400 K in 9 ps and then to 100 K, and relaxed it. r²SCAN in our DFT code at 500 eV (PAW, Γ point, dipole correction) then relaxed it for up to 12 steps, towards 0.12 eV/Å. Atoms tagged 0 stayed where the potentials put them, and those tagged 2 moved as one body. The undoped stacks' and crystalline oxides' values were calculated beforehand in our DFT code, with the same PAW files. A threshold shift is the vacuum step of a blank, which is the same stack with a layer of HfO₂, less this stack's. The learned potential is poor for open 4f shells, so it melted La in place of Pr, and only the DFT relaxation tells the two apart. There Pr is trivalent, with its 4f electrons held in the core, so their levels are left out of the gap. In trials with P alone, no chain of bonds joined the silica to the hafnia in 3 of 16 cells. The shift of such a cell is that of two separate faces with the oxide between them, and not of a bonded gate stack.", "check_against_measurements": "This method missed its check: for six elements, differences between mean shifts were 0.32 V off, where 0.25 was allowed and predicting no change gives 0.44. That supports a large change's direction, and not its size. The other quantities are unchecked. No measured shift was compared for P. No measured shift was compared for Pr.", "limits": "There is no silicon channel, gate metal or fixed charge, and the layer was put at the interface by hand. The potentials have no explicit long-range electrostatics. PET-MAD's energies favour large dipoles more than r²SCAN's do, so it probably exaggerates differences between layers. The slab's free faces can set its gap. The melt's height is fixed by an assumed volume for each oxide, which the added thickness mostly repeats.", "note": "This is one small glass. Its step scatters from glass to glass by 0.6 to 1.2 V, depending on the layer, so only the mean of many is a prediction. A state's shares are as our DFT code divides it among the atoms, and another division would give other shares.", "caution": "Some of these results are doubtful; see the notes after them.", "zero_of_the_shifts": "The blank only adds HfO₂ to HfO₂, which should shift nothing, yet its vacuum step lies 0.26 ± 0.05 V from that of the stack with no layer, for an unknown cause. So the zero of these shifts is unsure by about that much, and those from the blank were mostly more negative than the measured ones.", "threshold_shift_of_all_cells_V": {"mean": -0.481, "standard_error": 0.098, "cells": 127, "mean_from_the_stack_with_no_layer": -0.208}, "r2SCAN": {"vacuum_step_hafnia_less_silica_eV": 0.531, "slab_gap_eV": 3.588, "highest_filled_state_shares": {"O": 0.96, "Si": 0.0, "Hf": 0.04, "P": 0.0, "Pr": 0.0}, "lowest_empty_state_shares": {"O": 0.71, "Si": 0.29, "Hf": 0.0, "P": 0.0, "Pr": 0.0}, "threshold_shift_V": -1.547, "largest_force_left_eV_per_angstrom": 0.116, "dopants": {"P": {"effective_coordination_number": 3.9, "oxygen_bond_angstrom": 1.535, "share_of_its_oxygens_on_Si": 0.18, "share_of_its_oxygens_on_Hf": 0.5}, "Pr": {"effective_coordination_number": 4.95, "oxygen_bond_angstrom": 2.353, "share_of_its_oxygens_on_Si": 0.6, "share_of_its_oxygens_on_Hf": 0.1}}, "Si_O_Si_bridges": 42, "oxygens_on_one_Si": 11, "O_O_bonds": 0}, "structure_from_the_learned_potentials": {"cell_angstrom": [10.5, 10.5, 30.0], "elements": "O Si O O O Si Si Si Si O O Si O O O O Si O O O O O O Si O Si O O O O O Si O O O O Si O O Si O O Si O Si Si O O O Si Si Si Si O Si Si O Si O O O Si Si O O O O O O O O O O Hf O O O Hf Hf Hf O O O Hf O O O O Hf Hf Hf Hf O Hf Hf O O O O O Hf Hf O O O Hf Hf Hf O O O O O O O Hf O O O O O O O Hf O O Hf Hf Hf O O Hf O O O O Hf O O O O O O Hf O P O O O Pr Pr O O O O O O P P O P O O P O O O O P O", "tags": "10011101111111000001100011010111011110101011100001010001110100000111000122221112212121111111212211222121222122221112111221121212211122112211221211111111111111111111111111", "positions_angstrom": [[5.264, 10.397, 12.113], [4.524, 10.298, 5.778], [1.972, 4.996, 6.324], [3.82, 0.36, 9.766], [1.506, 2.777, 10.316], [4.173, 3.49, 11.892], [3.104, 3.962, 6.894], [10.361, 7.214, 12.231], [6.604, 0.261, 12.975], [1.178, 8.821, 9.886], [7.362, 5.425, 13.604], [1.271, 9.619, 11.309], [3.766, 1.945, 12.073], [7.33, 2.438, 9.661], [4.598, 0.019, 7.416], [3.506, 0.895, 5.115], [0.924, 6.164, 6.789], [7.426, 4.479, 6.171], [9.435, 8.549, 8.488], [1.077, 6.151, 12.328], [7.476, 1.184, 11.943], [1.912, 10.171, 6.72], [0.801, 6.593, 8.358], [9.848, 1.529, 6.122], [0.486, 8.752, 12.399], [6.572, 5.343, 12.255], [3.828, 8.836, 5.554], [6.313, 1.237, 14.263], [4.62, 3.964, 6.227], [3.01, 4.515, 12.32], [4.877, 6.173, 9.579], [0.08, 7.72, 9.331], [3.237, 8.404, 8.072], [7.841, 9.874, 17.018], [2.359, 6.983, 16.631], [3.414, 7.096, 11.601], [3.929, 0.454, 11.417], [7.57, 10.186, 7.371], [5.5, 4.126, 12.539], [2.565, 8.672, 6.598], [9.572, 0.834, 13.823], [9.697, 3.078, 6.529], [7.012, 8.504, 17.285], [7.319, 9.449, 13.423], [4.805, 7.302, 10.756], [2.15, 1.126, 5.998], [9.974, 0.565, 7.435], [9.91, 5.659, 6.405], [6.497, 2.114, 6.758], [4.608, 4.673, 9.24], [7.138, 0.727, 6.188], [8.234, 1.466, 10.598], [8.919, 4.444, 6.877], [8.658, 4.427, 8.495], [4.135, 9.626, 8.701], [7.49, 4.016, 9.505], [4.95, 8.662, 9.857], [2.638, 6.061, 12.627], [6.092, 4.233, 8.373], [2.719, 9.983, 11.883], [2.488, 2.455, 6.894], [8.942, 10.105, 8.253], [6.124, 3.7, 6.83], [1.508, 7.546, 6.115], [8.492, 1.073, 5.343], [5.947, 6.804, 11.797], [8.626, 0.171, 9.734], [9.882, 7.082, 10.646], [3.309, 4.565, 8.359], [6.03, 0.002, 5.242], [0.724, 1.404, 5.265], [4.568, 3.532, 10.31], [3.611, 2.748, 23.067], [5.361, 3.865, 23.349], [0.114, 5.275, 22.867], [5.355, 5.236, 24.818], [1.998, 6.555, 20.723], [7.662, 1.702, 21.03], [7.109, 8.414, 20.574], [7.114, 1.282, 24.458], [7.112, 0.025, 22.876], [4.367, 0.763, 19.288], [1.86, 10.486, 24.83], [4.252, 10.294, 17.579], [7.109, 7.999, 23.059], [5.29, 9.256, 21.234], [9.117, 8.941, 21.264], [1.826, 3.448, 18.556], [8.304, 0.959, 18.178], [3.494, 10.214, 20.676], [10.432, 6.898, 20.936], [3.777, 5.384, 20.733], [3.6, 5.276, 22.867], [7.08, 5.106, 20.644], [8.865, 3.864, 23.351], [8.858, 5.238, 24.818], [1.758, 1.068, 20.401], [4.596, 5.946, 15.913], [8.867, 10.486, 24.828], [5.362, 10.486, 24.831], [5.359, 9.116, 23.358], [1.047, 3.52, 16.791], [3.608, 0.024, 22.874], [0.035, 2.886, 15.034], [0.114, 2.749, 23.069], [3.605, 6.527, 24.452], [1.862, 3.866, 23.355], [0.876, 2.834, 20.138], [0.113, 0.026, 22.87], [0.108, 8.0, 23.062], [5.365, 2.429, 24.878], [1.854, 7.679, 24.882], [8.446, 3.708, 21.299], [5.349, 1.112, 16.556], [2.878, 10.108, 16.087], [3.613, 1.279, 24.458], [7.239, 2.329, 19.293], [3.582, 5.864, 18.865], [7.494, 10.409, 19.879], [1.864, 2.428, 24.885], [5.359, 7.676, 24.88], [1.758, 9.204, 21.284], [7.528, 7.515, 16.12], [7.106, 6.529, 24.447], [5.631, 6.545, 20.713], [7.104, 5.275, 22.863], [2.226, 7.294, 18.72], [8.86, 9.117, 23.354], [0.114, 1.277, 24.458], [1.484, 1.497, 16.835], [3.143, 9.023, 18.955], [0.099, 10.207, 20.441], [7.116, 2.75, 23.064], [8.855, 7.678, 24.879], [8.382, 6.63, 20.928], [2.089, 3.907, 21.243], [1.857, 9.117, 23.355], [3.607, 7.999, 23.068], [10.068, 0.224, 18.626], [5.363, 4.008, 21.196], [1.858, 5.237, 24.829], [8.863, 2.429, 24.885], [9.612, 1.479, 20.855], [0.108, 6.53, 24.452], [10.062, 5.011, 17.166], [0.199, 1.766, 14.035], [7.326, 4.877, 10.813], [5.774, 3.314, 15.479], [9.728, 3.01, 18.461], [6.89, 5.317, 15.784], [9.01, 8.95, 14.752], [0.321, 7.94, 19.328], [0.698, 2.478, 12.696], [7.955, 4.948, 18.619], [5.427, 8.812, 17.231], [2.895, 6.466, 14.192], [1.518, 0.938, 14.427], [6.305, 1.923, 15.677], [9.43, 4.56, 18.506], [9.535, 2.444, 10.856], [0.536, 2.103, 11.159], [0.389, 9.821, 15.999], [7.289, 7.87, 18.739], [1.526, 0.276, 15.915], [7.697, 1.955, 16.34], [10.276, 5.076, 19.711], [2.401, 4.629, 15.83], [0.5, 0.546, 11.098], [3.113, 6.01, 15.706], [9.356, 7.118, 13.419]]}, "structure_after_r2SCAN": {"cell_angstrom": [10.5, 10.5, 30.0], "elements": "O Si O O O Si Si Si Si O O Si O O O O Si O O O O O O Si O Si O O O O O Si O O O O Si O O Si O O Si O Si Si O O O Si Si Si Si O Si Si O Si O O O Si Si O O O O O O O O O O Hf O O O Hf Hf Hf O O O Hf O O O O Hf Hf Hf Hf O Hf Hf O O O O O Hf Hf O O O Hf Hf Hf O O O O O O O Hf O O O O O O O Hf O O Hf Hf Hf O O Hf O O O O Hf O O O O O O Hf O P O O O Pr Pr O O O O O O P P O P O O P O O O O P O", "tags": "10011101111111000001100011010111011110101011100001010001110100000111000122221112212121111111212211222121222122221112111221121212211122112211221211111111111111111111111111", "positions_angstrom": [[5.21, 10.401, 12.094], [4.524, 10.298, 5.778], [1.972, 4.996, 6.324], [3.763, 0.324, 9.766], [1.384, 2.957, 10.014], [4.158, 3.527, 11.834], [3.104, 3.962, 6.894], [10.366, 7.278, 12.186], [6.604, 0.27, 12.871], [1.181, 8.806, 9.855], [7.514, 5.302, 13.484], [1.222, 9.692, 11.228], [3.707, 1.986, 11.998], [7.339, 2.373, 9.491], [4.598, 0.019, 7.416], [3.506, 0.895, 5.115], [0.924, 6.164, 6.789], [7.426, 4.479, 6.171], [9.435, 8.549, 8.488], [1.205, 6.383, 12.214], [7.358, 1.284, 11.827], [1.912, 10.171, 6.72], [0.801, 6.593, 8.358], [9.848, 1.529, 6.122], [0.301, 8.904, 12.279], [6.614, 5.307, 12.217], [3.828, 8.836, 5.554], [6.328, 1.23, 14.157], [4.62, 3.964, 6.227], [2.976, 4.585, 12.09], [4.946, 6.194, 9.49], [0.071, 7.712, 9.327], [3.237, 8.404, 8.072], [8.022, 9.838, 16.727], [2.566, 6.95, 16.401], [3.546, 7.17, 11.476], [3.874, 0.459, 11.424], [7.57, 10.186, 7.371], [5.434, 4.201, 12.541], [2.565, 8.672, 6.598], [9.683, 0.911, 13.557], [9.697, 3.078, 6.529], [7.15, 8.487, 16.991], [7.418, 9.482, 13.188], [4.944, 7.331, 10.669], [2.15, 1.126, 5.998], [9.974, 0.565, 7.435], [9.91, 5.659, 6.405], [6.497, 2.114, 6.758], [4.621, 4.691, 9.224], [7.138, 0.727, 6.188], [8.204, 1.46, 10.524], [8.919, 4.444, 6.877], [8.658, 4.427, 8.495], [4.135, 9.626, 8.701], [7.48, 3.96, 9.461], [5.079, 8.689, 9.752], [2.746, 6.148, 12.477], [6.092, 4.233, 8.373], [2.655, 9.992, 11.881], [2.488, 2.455, 6.894], [8.942, 10.105, 8.253], [6.124, 3.7, 6.83], [1.508, 7.546, 6.115], [8.492, 1.073, 5.343], [6.075, 6.792, 11.702], [8.633, 0.13, 9.743], [9.85, 7.073, 10.622], [3.309, 4.565, 8.359], [6.03, 0.002, 5.242], [0.724, 1.404, 5.265], [4.64, 3.529, 10.272], [3.812, 2.692, 22.747], [5.562, 3.809, 23.028], [0.315, 5.219, 22.546], [5.556, 5.18, 24.497], [2.192, 6.482, 20.432], [7.834, 1.657, 20.737], [7.301, 8.366, 20.267], [7.315, 1.226, 24.138], [7.313, -0.031, 22.556], [4.495, 0.734, 19.004], [2.061, 10.43, 24.51], [4.365, 10.274, 17.293], [7.31, 7.943, 22.739], [5.485, 9.195, 20.915], [9.317, 8.886, 20.944], [2.022, 3.389, 18.302], [8.486, 0.927, 17.902], [3.678, 10.157, 20.382], [10.618, 6.855, 20.656], [3.963, 5.274, 20.412], [3.8, 5.22, 22.546], [7.274, 5.044, 20.331], [9.066, 3.808, 23.031], [9.059, 5.182, 24.498], [1.915, 1.009, 20.107], [4.841, 5.946, 15.726], [9.068, 10.43, 24.508], [5.563, 10.431, 24.511], [5.56, 9.061, 23.038], [1.296, 3.496, 16.539], [3.809, -0.032, 22.554], [0.174, 2.936, 14.806], [0.315, 2.693, 22.749], [3.806, 6.471, 24.132], [2.063, 3.81, 23.035], [1.031, 2.766, 19.872], [0.314, -0.03, 22.55], [0.308, 7.944, 22.742], [5.566, 2.373, 24.557], [2.055, 7.623, 24.561], [8.664, 3.652, 20.981], [5.619, 1.111, 16.512], [3.132, 10.162, 15.639], [3.814, 1.223, 24.138], [7.428, 2.307, 19.005], [3.771, 5.802, 18.56], [7.68, 10.359, 19.57], [2.065, 2.372, 24.565], [5.56, 7.62, 24.56], [1.95, 9.128, 20.963], [7.655, 7.515, 15.814], [7.307, 6.473, 24.127], [5.818, 6.451, 20.387], [7.305, 5.219, 22.542], [2.415, 7.242, 18.474], [9.06, 9.061, 23.034], [0.314, 1.222, 24.138], [1.727, 1.473, 16.521], [3.325, 8.98, 18.645], [0.294, 10.134, 20.1], [7.316, 2.694, 22.744], [9.056, 7.623, 24.558], [8.571, 6.574, 20.61], [2.282, 3.83, 20.933], [2.058, 9.061, 23.035], [3.808, 7.944, 22.748], [10.264, 0.189, 18.289], [5.574, 3.911, 20.886], [2.059, 5.181, 24.508], [9.064, 2.373, 24.564], [9.777, 1.403, 20.524], [0.308, 6.475, 24.131], [10.322, 5.013, 16.888], [0.312, 1.839, 13.786], [7.316, 4.759, 10.79], [5.902, 3.316, 15.405], [9.935, 2.985, 18.137], [7.111, 5.281, 15.683], [9.117, 9.038, 14.578], [0.506, 7.89, 19.039], [0.778, 2.575, 12.442], [8.176, 4.914, 18.261], [5.579, 8.833, 16.936], [3.139, 6.475, 14.012], [1.653, 1.02, 14.1], [6.466, 1.936, 15.551], [9.658, 4.535, 18.2], [9.495, 2.449, 10.747], [0.534, 2.207, 10.924], [0.634, 9.813, 15.629], [7.436, 7.818, 18.426], [1.752, 0.29, 15.551], [7.917, 1.954, 16.067], [10.465, 5.032, 19.425], [2.669, 4.595, 15.592], [0.619, 0.655, 10.821], [3.361, 5.988, 15.508], [9.467, 7.084, 13.438]]}, "notes_on_the_results": {"known_limit": "Where our DFT code holds a lanthanide's 4f shell in the core, it uses pslibrary's PAW files with an added f projector. That projector was set by agreement with VASP, so a repeat in VASP isn't wholly independent. "}, "run_times": ["melt and quench of 2 cells with the learned potential PET-MAD, 64 runs (170 atoms): 2,153 to 7,219 s each on 4 vCPUs (AMD EPYC, Intel Xeon).", "r²SCAN relaxation in our DFT code, 128 runs (170 atoms): 154 to 1,458 s each on 16 vCPUs (AMD EPYC, Intel Xeon).", "HSE06 single point in our DFT code, 4 runs (170 atoms): 589 to 889 s each on 16 vCPUs (AMD EPYC, Intel Xeon)."]}